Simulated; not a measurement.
{"formula": "Ti6PdN", "space_group": "P-1", "property": "relaxed structure and formation energy", "method": {"name": "r²SCAN", "program": "dft", "known_error": "On alloys and other crystals with few anions or none in our tests, it missed measured formation enthalpies by 0.05 eV per atom and volumes by 1.5% on average. Its competing phases and elements may have used any of our builds. Put on one zero, their energies agreed within 0.13 meV per atom in nine of ten, but about one magnetic run in fifty ended in another state."}, "notes": ["A learned potential took the relaxation's first steps, and DFT finished it. No distortion of lower symmetry was looked for, except any that an order of spins or orbitals brings, so the crystal may be unstable against one.", "The hull is built from a list of measured and predicted phases of these elements, in the same method. Most of those were relaxed by a learned potential and then loosely by DFT, which in a few left the potential's cell as it was.", "In our tests the cohesive energies of 22 transition metals missed by 0.4 eV per atom on average, and a compound carries its elements' errors in proportion.", "The states at the Fermi level are averaged over about 0.1 eV.", "A label such as Ti1 counts that element's sites, in the structure's order.", "Our list of phases has no other structure of this formula, so none was compared."], "structure": {"cell": {"a": 4.71, "b": 5.248, "c": 5.368, "alpha": 96.93, "beta": 112.89, "gamma": 91.41}, "sites": [["Ti", "2i", 0.0932, 0.6127, 0.2551], ["Ti", "2i", 0.2875, 0.1735, 0.547], ["Ti", "2i", 0.4417, 0.6999, 0.8381], ["Pd", "1a", 0, 0, 0], ["N", "1h", 0.5, 0.5, 0.5]], "relaxed_in": "r²SCAN", "before_relaxation": {"source": "a calculated one from the Alexandria database", "space_group": "P-1", "cell": {"a": 4.738, "b": 5.264, "c": 5.378, "alpha": 97.2, "beta": 112.66, "gamma": 91.48}, "sites": [["Ti", "2i", 0.0921, 0.6093, 0.2569], ["Ti", "2i", 0.2904, 0.1717, 0.5485], ["Ti", "2i", 0.4423, 0.7002, 0.8396], ["Pd", "1a", 0, 0, 0], ["N", "1h", 0.5, 0.5, 0.5]]}}, "values": {"formation_energy_eV_per_atom": -0.631, "energy_above_hull_meV_per_atom": 86, "cohesive_energy_eV_per_atom": 5.26, "band_gap_eV": 0.0, "states_at_fermi_level_per_eV_per_atom": 0.85, "unenhanced_sommerfeld_coefficient_mJ_per_K2_per_mol_of_atoms": 1.99, "density_g_per_cm3": 5.6, "volume_Å3_per_atom": 15.12, "magnetic_order": "none", "dimensions_of_bonding": 3, "is_polar": false, "nearest_neighbours_Å": {"Ti–N": 2.01, "Ti–Pd": 2.54}, "neighbours": {"Ti1": "1 N at 2.01 Å, 2 Pd at 2.54 and 3.29 Å and 11 Ti at 2.63 to 3.40 Å", "Ti2": "1 N at 2.05 Å, 11 Ti at 2.63 to 3.38 Å and 1 Pd at 2.74 Å", "Ti3": "1 N at 2.10 Å, 2 Pd at 2.80 and 2.97 Å and 12 Ti at 2.81 to 3.38 Å", "Pd": "10 Ti at 2.54 to 3.29 Å", "N": "6 Ti (2 at 2.01, 2 at 2.05 and 2 at 2.10 Å) [NTi₆ octahedron]"}, "lowest_mixture_of_other_formulas": [{"formula": "Ti3Pd", "space_group": "Pm-3n", "share_of_atoms": 0.5, "formation_energy_eV_per_atom": -0.342, "structure_is_from": "the Materials Project"}, {"formula": "Ti2N", "space_group": "P4_2/mnm", "share_of_atoms": 0.375, "formation_energy_eV_per_atom": -1.458, "structure_is_from": "the Materials Project"}, {"formula": "Ti", "share_of_atoms": 0.125}], "energy_above_that_mixture_meV_per_atom": 86}, "notes_on_the_results": {"notes": ["The formation energy is relative to ω-Ti (lower in r²SCAN than its usual form), fcc Pd (ferromagnetic in r²SCAN, unlike the real metal; the moments lower that metal by about 10 meV per Pd atom) and N₂ molecules.", "No lower state came from starting with parallel or opposed spins."]}, "run_times": {"relaxation_and_ground_state": ["The learned potential PET-MAD, first guess at the structure, which DFT may not use (8 atoms): 10 s on 4 vCPUs (AMD EPYC).", "r²SCAN single point, 3 runs (8 atoms): from 11 s (80 k-points, spin-polarised) to 31 s (320 k-points, light settings) on 4 vCPUs, summing to 54 s.", "r²SCAN single point, 18 runs: from 12 s to 79 s (both of those: 8 atoms, 320 k-points, spin-polarised, light settings) on 16 vCPUs, summing to 9.3 min.", "r²SCAN relaxation (8 atoms, 336 k-points, 9 steps): 49 s on 16 vCPUs (Intel Xeon).", "r²SCAN single point with band energies (8 atoms, 392 k-points, bands at 958 k-points): 19 s on 16 vCPUs (Intel Xeon).", "Together these used 2.9 vCPU-hours."]}}